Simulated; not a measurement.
{"step": "Mo(CH2CHCHCH2)(CH2CHCHCH)* → Mo(CH2CHCHCH2)* + CH2CHCHCH*", "face": "Mo(110)", "about": "Part of a network of reactions for the thermal atomic layer deposition of Mo on itself. The slab was cut from the crystal at rev-vdW-DF2's lattice (a = 3.149 Å), and is 6.7 Å thick, with its lowest 50% of atoms held. In rev-vdW-DF2's tests of this slab with Cl, CO and an adatom, a finer k-mesh than the energies' moved an energy of adsorption by up to 0.03 eV (1.5%), a wider cell (where the site was the same) by 0.02 eV (0.8%), and more held layers by 0.02 eV (0.9%), where the percentages are of those energies' mean size. ", "method": "Plane-wave PAW DFT in our DFT code. rev-vdW-DF2 made the structures and vibrations, from starts that learned potentials proposed, and r²SCAN+rVV10, optB88-vdW and RPBE are single points on those structures. optB88-vdW is close kin to rev-vdW-DF2, so their agreement shows little, and RPBE has no dispersion, so it binds large fragments too weakly. A star marks what is adsorbed. Each fragment is alone in its cell on a clean face, where a film that grows is crowded and rough. Energies are electronic, with no zero-point energy unless they say so. The slab is Mo64, with its lowest 32 atoms held, in a cell of 1.12 nm² by 25 Å, with a dipole correction. Its k-mesh is 2×2 shifted for structures and 3×3 for energies, which are extrapolated from a Gaussian smearing of 0.2 eV. Each energy had a search for lower electronic states. rev-vdW-DF2's also tested for a magnet, and the other methods have spin only where it found one. Wavenumbers are with the slab held still, so by the reduced mass the stretch of a bond to one of its atoms is too low, by up to about half where that atom is much the lighter. Reactants and products are each at their lowest found, and apart, from runs that aren't among those timed here. Atoms count as bonded within 1.22 times the sum of their covalent radii plus 0.1 Å, and hollows of different stacking aren't told apart.", "search": "The learned potential PET-MAD began 32 scans, and refined the lowest, which it also tried at 24 other places. Another learned potential climbed from 32 copies of the lowest tops. DFT tried 2 of the lowest paths, and a lower one may exist. Moves between sites and conformers are taken to be faster than the step. One calculator jumped between all these structures, which is the likely cause of any warning on its trajectory's energy.", "known_errors": ["Against 15 barriers of small molecules on Ru, Rh, Ir and NiAl, derived from measurements (three are those of functionals that match molecular beams, one of them RPBE), the mean absolute error was 0.41 eV (46% of the mean size) in rev-vdW-DF2, 0.50 (55%) in r²SCAN+rVV10, 0.35 (39%) in optB88-vdW and 0.16 (18%) in RPBE. On average rev-vdW-DF2 put the 7 from the gas 0.56 eV (77%) too low, the 5 splittings on the surface 0.29 eV (31%) too low and the 3 recombinations 0.28 eV (22%) too high. In rev-vdW-DF2, 29 differences between them of over 0.2 eV (0.87 on average) were 58% off, and 86% had the right sign. So rev-vdW-DF2 missed our pass mark (0.2 eV and 25%, with differences under 50% off and 85% right in sign). RPBE met it. Trends between faces are barely tested. No measured case had a halogen, a precursor or a large ligand, or was on Mo or a silicide.", "In all 26 whole reactions that were checked against tabulated enthalpies (of metal halides, carbonyls and RuO₄), all four methods put the way from the gaseous precursor to the film too far uphill, by a mean 1.6 to 1.9 eV a molecule (47% to 57% of the mean size). Their spread doesn't show this error, and how it's shared among the steps is unknown.", "A random 162 steps were searched again on PET-MAD alone, about three times as hard and from another seed. In rev-vdW-DF2 its top was over 0.1 eV lower (about 14% of a typical barrier) in 24, and that much higher in 11. Only 10 of the lower ones were converged saddles that lead to the products, and those were at most 0.5 eV lower.", "As a test of the program alone, VASP made r²SCAN+rVV10 single points on the same structures for 1099 steps of smaller fragments without spin. Its barriers differed from our DFT code's by a mean 0.004 eV (0.6% of their mean size), and by at most 0.03."], "outcome": "The top is a saddle that was converged on DFT's forces, with a negative curvature along its mode. DFT relaxations from its two sides gave the structures before and after it. Those could stop at 0.05 eV/Å, so either may be a shelf and no true minimum.", "top_above_the_reactants_eV": {"rev-vdW-DF2": 0.86, "r²SCAN+rVV10": 0.86, "optB88-vdW": 0.87, "RPBE": 0.92, "range": "0.06 eV, 7% of their mean size (0.01 eV without RPBE)"}, "reaction_energy_eV": {"rev-vdW-DF2": -0.14, "r²SCAN+rVV10": -0.17, "optB88-vdW": -0.11, "RPBE": -0.11, "range": "0.06 eV, 45% of their mean size (0.06 eV without RPBE)", "signs": "agree"}, "rates": {"about": "By transition-state theory, at kT/h over the highest in free energy of the top and the two sides, with no tunnelling, diffusion or count of equivalent paths. Where two fragments meet, a constant is per site, and is to be multiplied by both coverages. The adsorbate's atoms vibrate harmonically on a rigid slab, with imaginary modes and those under 50 cm⁻¹ raised to that, which understates the entropy of what is loosely bound.", "°C": [200, 300, 400], "forward": {"rev-vdW-DF2_zero_point_change_to_the_top_eV": -0.05, "rev-vdW-DF2_prefactor_over_the_top_at_300_°C_per_s": "2.1e+12", "log10_rate_constant_per_s": {"rev-vdW-DF2": [3.7, 5.2, 6.3], "r²SCAN+rVV10": [3.7, 5.2, 6.2], "optB88-vdW": [3.5, 5.1, 6.2], "RPBE": [3.1, 4.7, 5.8], "range": [0.6, 0.5, 0.5], "range_without_RPBE": [0.2, 0.1, 0.1]}}, "backward": {"rev-vdW-DF2_zero_point_change_to_the_top_eV": -0.04, "rev-vdW-DF2_prefactor_over_the_top_at_300_°C_per_s": "2.3e+12", "log10_rate_constant_per_s": {"rev-vdW-DF2": [2.1, 3.9, 5.2], "r²SCAN+rVV10": [1.8, 3.6, 5.0], "optB88-vdW": [2.3, 4.1, 5.3], "RPBE": [1.8, 3.6, 4.9], "range": [0.5, 0.5, 0.4], "range_without_RPBE": [0.5, 0.5, 0.3]}}}, "in_rev-vdW-DF2": {"apart": {"Mo(CH2CHCHCH2)(CH2CHCHCH)*": "Mo to 4 Mo; C to 2 Mo (×2); H to 1 Mo (×3); C to 1 Mo (×3); C to 3 Mo (×2)", "Mo(CH2CHCHCH2)*": "Mo to 4 Mo; C to 1 Mo (×2); C to 3 Mo (×2); H to 1 Mo (×2)", "CH2CHCHCH*": "C to 3 Mo (×2); H to 1 Mo (×2); C to 1 Mo; C to 2 Mo"}, "along_the_path": {"before": {"eV_against_the_top_on_the_structures_mesh": -0.69, "parting_Mo1–C16_Å": 2.38, "bonded": "Mo to 4 Mo; C to 3 Mo (×4); H to 1 Mo (×4); C to 1 Mo (×4)"}, "top": {"eV_against_the_top_on_the_structures_mesh": 0.0, "parting_Mo1–C16_Å": 3.31, "bonded": "Mo to 4 Mo; C to 3 Mo (×4); H to 1 Mo (×4); C to 1 Mo (×4)"}, "after": {"eV_against_the_top_on_the_structures_mesh": -0.85, "parting_Mo1–C16_Å": 4.44, "bonded": "Mo to 4 Mo; C to 3 Mo (×4); H to 1 Mo (×4); C to 1 Mo (×4)"}}, "at_the_top": {"bonds_to_the_slab_Å": {"Mo1–Mo(s)": [2.34, 2.38, 3.1, 3.1], "C2–Mo(s)": [2.35, 2.41, 2.41], "H4–Mo(s)": [2.08], "C5–Mo(s)": [2.19], "C7–Mo(s)": [2.35, 2.48, 2.66], "H8–Mo(s)": [2.06], "C9–Mo(s)": [2.47], "C12–Mo(s)": [2.16, 2.28, 2.29], "H13–Mo(s)": [2.09], "C14–Mo(s)": [2.28], "C16–Mo(s)": [2.17], "C18–Mo(s)": [2.37, 2.44, 2.47], "H19–Mo(s)": [2.07]}, "own_bonds_Å": {"C2–H4": 1.15, "C2–C5": 1.47, "C5–C7": 1.44, "C7–H8": 1.15, "Mo1–C9": 2.25, "C7–C9": 1.5, "C12–H13": 1.15, "C12–C14": 1.45, "C14–C16": 1.5, "C16–C18": 1.5, "C18–H19": 1.15}, "bader_charge_e": -2.54, "bader_charges_e": {"Mo1": 0.21, "C2": -0.42, "C5": -0.17, "C7": -0.29, "C9": -0.32, "C12": -0.66, "C14": -0.17, "C16": -0.21, "C18": -0.43}, "work_function_eV": {"clean": 4.84, "with_it": 3.82}, "d_band_centre_of_the_bonded_atoms_when_clean_eV": -0.21, "largest_move_of_a_slab_atom_Å": 0.21, "wavenumbers_cm-1": "71i 131 147 178 198 206 223 250 284 292 337 340 368 368 390 442 447 471 479 523 527 593 647 670 671 715 722 793 859 895 974 1010 1022 1030 1045 1074 1076 1086 1102 1122 1160 1172 1213 1238 1276 1289 1324 1340 1351 2382 2393 2446 2471 2744 2812 2814 2860 2909 2917 3049", "structure_Å": "Mo1 0.00 0.00 1.89; C2 -5.86 -0.83 1.76; H3 -6.75 -0.31 2.21; H4 -5.97 -1.95 2.04; C5 -4.61 -0.24 2.24; H6 -4.62 0.59 2.95; C7 -3.37 -0.92 1.94; H8 -3.46 -2.06 2.03; C9 -2.11 -0.40 2.55; H10 -1.63 -1.23 3.13; H11 -2.32 0.45 3.22; C12 -2.10 4.23 1.58; H13 -2.88 4.91 2.07; C14 -0.79 4.41 2.18; H15 -0.68 5.20 2.95; C16 0.19 3.29 2.22; H17 0.09 2.57 3.07; C18 1.60 3.62 1.84; H19 1.83 4.72 2.05; H20 2.37 3.03 2.39; Mo(s) -0.61 -2.44 0.07; Mo(s) -1.65 0.10 0.18; Mo(s) 1.23 0.11 -0.10; Mo(s) 0.28 2.58 0.18; Mo(s) -6.14 -2.47 0.03; Mo(s) -7.07 0.14 0.00; Mo(s) -4.40 0.11 0.09; Mo(s) -3.32 -2.49 0.02; Mo(s) -2.52 2.71 0.10; Mo(s) -3.48 5.31 0.11; Mo(s) -0.74 5.28 0.08; Mo(s) 2.97 2.66 0.02; Mo(s) 2.01 5.23 0.06"}}, "run_times": ["a search for a fragment's poses with the learned potential PET-MAD (84 atoms): 840 s on 16 vCPUs (Intel Xeon).", "a search for a step's saddles with the learned potential PET-MAD (84 atoms): 1,743 s on 16 vCPUs (Intel Xeon).", "rev-vdW-DF2 search for a saddle and its ends in our DFT code, with the learned potential PET-MAD choosing the steps (84 atoms): 2,045 s on 16 vCPUs (Intel Xeon).", "rev-vdW-DF2 relaxation of a slab in our DFT code (64 atoms): 29 s on 16 vCPUs (AMD EPYC).", "rev-vdW-DF2 single point on a slab in our DFT code, with a search for lower electronic states, 3 runs (64 to 84 atoms): 20 to 523 s each on 16 vCPUs (AMD EPYC, Intel Xeon).", "r²SCAN+rVV10 single point on a slab in our DFT code, with a search for lower electronic states, 2 runs (64 to 84 atoms): 159 to 166 s each on 16 vCPUs (AMD EPYC).", "optB88-vdW single point on a slab in our DFT code, with a search for lower electronic states, 2 runs (64 to 84 atoms): 41 to 106 s each on 16 vCPUs (AMD EPYC, Intel Xeon).", "RPBE single point on a slab in our DFT code, with a search for lower electronic states, 2 runs (64 to 84 atoms): 45 to 85 s each on 16 vCPUs (AMD EPYC, Intel Xeon).", "searches for saddles and their ends with a learned potential, and not DFT (84 atoms): 32 s on one shared H100.", "rev-vdW-DF2 force constants of an adsorbate by finite differences in our DFT code, 4 runs (84 atoms): 439 to 1,541 s each on 16 vCPUs (AMD EPYC, Intel Xeon)."]}